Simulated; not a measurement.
{"formula": "Fe2NbAl", "space_group": "Fm-3m", "property": "spin–orbit splittings at the band edges", "method": {"name": "r²SCAN with spin–orbit coupling", "program": "dft", "known_error": "In our tests on 11 semiconductors with no atom heavier than tellurium, r²SCAN's split-off energies were typically 5% under the measured ones (in Carrier and Wei, arXiv:cond-mat/0403409), while its gaps are usually too narrow, and its spin splittings have had only one test against measurement (Sakano et al., arXiv:1205.3005)."}, "notes": ["The bands, and so the gap, were made self-consistent with spin–orbit coupling, with no atom moved.", "The crystal has an inversion, which with time reversal keeps every level twofold, so no band's spins are split.", "The remaining notes are on the crystal's structure and ground state.", "r²SCAN puts the magnetic metals Cr, Fe and Co too low in energy beside many of their compounds, so one that has been made can seem unstable, most of all where that element is among its competing phases.", "In an intermetallic compound, boride, carbide or silicide of a transition metal, the gap in r²SCAN can be too wide as well as too narrow."], "values": {"r²SCAN_gap_without_the_coupling_eV": 0.6, "r²SCAN_gap_with_the_coupling_eV": 0.55, "valence_top_at": "X", "conduction_bottom_at": "X", "valence_spin_splitting_meV": 0, "valence_spin_splitting_coefficient_α_eV_Å": 0, "conduction_spin_splitting_meV": 0, "conduction_spin_splitting_coefficient_α_eV_Å": 0}, "structure": {"cell": {"a": 5.875}, "sites": [["Fe", "8c", 0.25, 0.25, 0.25], ["Nb", "4a", 0, 0, 0], ["Al", "4b", 0.5, 0.5, 0.5]], "relaxed_in": "r²SCAN", "starting_structure": "a calculated one from the Open Quantum Materials Database"}, "ground_state": {"method": "r²SCAN", "program": "dft", "energy_above_hull_meV_per_atom": 18, "magnetic_order": "none"}, "notes_on_the_results": {"notes": ["Without the coupling, neither edge is a threefold level that lies clear of the other bands, so no split-off energy is given."]}, "run_times": {"this_property": ["r²SCAN+SOC single point with band energies (4 atoms, 7×7×7 k-mesh, with a search for the band edges over many further k-points): 8 s on 4 vCPUs (AMD EPYC)."]}}